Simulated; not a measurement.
{"formula": "ZnSnN2", "space_group": "I-42d", "property": "point defect", "of": {"defect": "interstitial H"}, "method": {"name": "HSE06 supercell at one k-point, with the atoms held where r²SCAN left them after a search in PBEsol, and corrected for its size", "program": "VASP 6.6.1, with our DFT code for the band gap and the permittivities, and pydefect 0.10.1 for the correction", "known_error": "Hydrogen's levels were 0.09 eV from measured ones on average in eight semiconductors."}, "notes": ["Only its likeliest places were calculated, so a lower one may have been missed. Only the nearest neighbours are listed, so longer bonds may be left out.", "A shallow level's depth isn't the hybrid's own, since the model takes its mass and permittivity from the study in r²SCAN."], "caution": "Some of these results are doubtful; see the notes after them.", "structure": {"cell": {"a": 4.745, "c": 9.575}, "sites": [["Zn", "4a", 0, 0, 0], ["Sn", "4b", 0, 0, 0.5], ["N", "8d", 0.2468, 0.25, 0.125]], "relaxed_in": "r²SCAN", "starting_structure": "a calculated one from the Open Quantum Materials Database"}, "values": {"host_band_gap_eV": 1.17, "stable_charges": [1, 0], "transition_levels": [{"charges": "+1/0", "above_valence_band_eV": 1.17, "below_conduction_band_eV": 0.0, "kind": "shallow donor"}]}, "ground_state": {"method": "r²SCAN", "program": "our DFT code", "energy_above_hull_meV_per_atom": 8, "magnetic_order": "none"}, "notes_on_the_results": {"notes": ["Charges from +1 to −1 were calculated, in a supercell of 64 atoms whose images lie 9.5 Å apart. There, at one mean-value k-point, away from Γ, VASP relaxed ten defect structures with PBEsol, and then, with r²SCAN, the best at each charge that the defect held. A relaxation stops, often at its first step in the second functional, once it is predicted to gain under 4 meV more in the first or 8 meV in the second, and that gain is counted. One that runs out of steps may have up to 50 meV left. The size correction (after Kumagai and Oba) uses a static permittivity of 12.5 to 12.8 by axis, from our DFT code's perturbation theory with r²SCAN. That functional gives this crystal a direct gap of only 0.39 eV, so the permittivity is a rough one, from a coarse k-mesh that avoids the points of high symmetry.", "VASP then ran HSE06 on two of the defect's structures and on the perfect cell, with the atoms held. Those are the states that were stable in r²SCAN or might become so, and the hybrid hasn't tested any other charge. The valence-band top is the perfect cell's highest level, moved by r²SCAN's step from its k-point to the true top, and the gap of 1.2 eV is HSE06's by our DFT code. These values leave out spin–orbit coupling, which hardly changes the ground state's gap.", "As the Fermi level rises through the gap, the defect's charge goes from +1 to 0. (+1/0) is shallow: no deeper state of its electron was found, and a hydrogen-like model with a calculated band mass of 0.087 free-electron masses binds it by under 0.01 eV. No negative state was found to be stable in the gap.", "Counting from the valence-band top, the study from r²SCAN's energies, in the same gap, has (+1/0) shallow, under 0.01 eV from the conduction-band bottom by a hydrogen-like model.", "At a charge of +1, it has 1 N at 1.02 Å.", "In HSE06 some of the charge is in a band at a charge of 0, so that state is left out.", "These further numbers aren't settled. A state at a charge of 0 isn't counted, since some of the charge is in a band. If it is counted, then by HSE06's own states, at +1 and 0, (+1/0) lies 0.94 eV inside the conduction band. The energy of so spread an electron depends on the cell. At its one k-point, the perfect crystal's lowest empty level lies 1.25 eV above the conduction-band bottom, and the electron gains up to 0.15 eV by exchange with itself.", "The remaining notes are on the crystal's structure and ground state.", "The crystal lies 8 meV per atom above another structure of this formula, one from the Materials Project in space group Pna2_1.", "In r²SCAN, a gap as narrow as this crystal's is often half the real one, or less."]}, "run_times": {"this_property": ["Our DFT code, r²SCAN single point (8 atoms, 75 k-points): 5 s on 4 vCPUs (AMD EPYC).", "Our DFT code, HSE06 single point (8 atoms, 147 k-points): 7.5 min on 16 vCPUs (AMD EPYC).", "Our DFT code, r²SCAN single point with band energies (8 atoms, 6×6×6 k-mesh, bands at 4 k-points): 9 s on 4 vCPUs (AMD EPYC).", "Our DFT code, r²SCAN DFPT permittivity and Born charges with their ground state (8 atoms, 75 k-points): 3.1 min on 4 vCPUs (AMD EPYC).", "Our DFT code, r²SCAN DFPT Γ-point phonons with their ground state (8 atoms, 75 k-points): 10 min on 4 vCPUs (AMD EPYC).", "pydefect, finite-size charge corrections, 11 runs: 2 to 3 s each on 4 vCPUs, summing to 24 s.", "Its runs, timed or not, include those on the perfect crystal, and the semilocal search for the defect's structures."]}}